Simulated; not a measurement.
{"formula": "Ba2Au15Sn2", "space_group": "R-3m", "property": "plasma frequency and Fermi velocity", "method": {"name": "r²SCAN", "program": "The DFT code and BoltzTraP2 26.3.1", "known_error": "In our tests on 28 metals, its plasma frequencies missed the measured ones by 13% in the median and were mostly too high, most of all in the magnets Fe and FeSn, at 1.7 and 2.6 times the measured."}, "notes": ["BoltzTraP2 interpolated the bands from 10066 irreducible k-points. The sums over the Fermi surface are at 300 K, without spin–orbit coupling. The plasma frequency is Drude's, unscreened. All electrons are taken to have one mean free path λ, which isn't calculated. Correlations that make electrons heavier are left out."], "values": {"plasma_frequency_eV": 3.72, "rms_fermi_velocity_1e5_m_per_s": 5.78, "resistivity_times_mean_free_path_1e-16_ohm_m2": 22.0, "lowest_plasma_frequency_eV": 3.07, "highest_plasma_frequency_eV": 4.76, "resistivity_times_mean_free_path_along_best_axis_1e-16_ohm_m2": 14.7, "resistivity_times_mean_free_path_along_worst_axis_1e-16_ohm_m2": 29.3}, "structure": {"cell": {"a": 9.968, "c": 13.97}, "sites": [["Ba", "6c", 0, 0, 0.3485], ["Au", "9d", 0.5, 0, 0.5], ["Au", "18f", 0.3207, 0, 0], ["Au", "18h", 0.1656, 0.8344, 0.4938], ["Sn", "6c", 0, 0, 0.0997]], "relaxed_in": "r²SCAN", "starting_structure": "a calculated one from the Alexandria database"}, "ground_state": {"method": "r²SCAN", "program": "dft", "energy_above_hull_meV_per_atom": 30, "magnetic_order": "none"}, "notes_on_the_results": {"notes": ["The plasma frequency is 3.07 eV in the ab plane and 4.76 along c, with a root mean square of 3.72. On their own k-mesh, these sums have 0.33 states per eV and atom at the Fermi level.", "The resistivity times λ is 29.3 × 10⁻¹⁶ Ω m² in the ab plane and 14.7 along c, with a harmonic mean of 22.0."]}, "run_times": {"this_property": ["r²SCAN single point with band energies, 38 runs (19 atoms, 112 k-points): from 13 s (bands at 31 k-points) to 3.6 min (bands at 560 k-points) on 16 vCPUs, summing to 83 min.", "BoltzTraP2, band interpolation and Boltzmann transport, 5 runs (19 atoms, 8 bands): from 3 s (31 irreducible k-points) to 17 s (1,248 irreducible k-points) on 4 vCPUs (AMD EPYC), summing to 32 s.", "BoltzTraP2, band interpolation and Boltzmann transport, 2 runs (19 atoms, 8 bands): 50 s (3,560 irreducible k-points) and 6.8 min (10,066 irreducible k-points) on 32 vCPUs.", "Together these used 26 vCPU-hours."]}}